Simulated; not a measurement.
{"formula": "ZrAt2Cl", "space_group": "Cmcm", "property": "electric field gradients and quadrupole couplings", "method": {"name": "r²SCAN+rVV10", "program": "dft", "known_error": "In our tests on 74 crystals, 83 quadrupole couplings of various elements lay typically 10% from the measured ones, and within 25% four times in five, though small ones can be far off."}, "notes": ["The gradients are for atoms at rest. Vzz is the tensor's principal value of largest size. A coupling is the size of eQVzz/h, for the isotope's tabulated quadrupole moment Q (Stone, IAEA, INDC(NDS)-0833, 2021).", "Spin–orbit coupling is left out, which can move the gradients at and beside At. In our tests it moved some heavy elements' by next to nothing, and Bi's in Bi₂Se₃ by over half.", "We haven't compared a gradient at At with measurement, so the known error doesn't cover it.", "The remaining notes are on the crystal's structure and ground state.", "Nearly all the compounds of At from which the hull is built are copies of like elements' compounds, so a missing competing phase is likelier than usual.", "Spin–orbit coupling, left out unless a result names it, is strong in At. In our r²SCAN tests it raised four astatides' formation energies by 0.2 eV per At atom, lowered KAtF₄'s by as much, and narrowed the astatides' gaps by up to 0.9 eV."], "caution": "Some of these results are doubtful; see the notes after them.", "values": {"sites": {"Zr": {"Vzz_1e21_V_per_m2": -11.2, "asymmetry": 0.49, "isotope": "91Zr", "quadrupole_coupling_size_MHz": 47.5, "highest_NQR_line_MHz": 13.7}, "At": {"Vzz_1e21_V_per_m2": 45.6, "asymmetry": 0.85}, "Cl": {"Vzz_1e21_V_per_m2": -3.57, "asymmetry": 0.24, "Vzz_axis": "along a", "isotope": "35Cl", "quadrupole_coupling_size_MHz": 7.06, "highest_NQR_line_MHz": 3.57}}}, "structure": {"cell": {"a": 13.822, "b": 6.646, "c": 6.352}, "sites": [["Zr", "4a", 0, 0, 0], ["At", "8g", 0.1559, 0.2075, 0.25], ["Cl", "4c", 0, 0.7016, 0.25]], "relaxed_in": "r²SCAN+rVV10", "starting_structure": "a guess, made by putting other elements into another crystal's structure, with its cell estimated from like compounds, by learned potentials and a fit to DFT's volumes"}, "ground_state": {"method": "r²SCAN+rVV10", "program": "dft", "energy_above_hull_meV_per_atom": 8, "magnetic_order": "none"}, "notes_on_the_results": {"notes": ["By Löwdin's projections, Cl's p orbital along the axis of Vzz holds 1.84 electrons, and the two across it 1.77 each on average. These counts move charge from anions to cations, so they compare only between sites with like neighbours, and to about 0.03 electron. In our tests an imbalance of under 0.2 electron followed the gradient poorly.", "At Zr and At, a coarser mesh of k-points may change the gradient by up to a quarter, or by 0.04 × 10²¹ V/m² where it is small.", "Where the asymmetry is near 1, Vzz's sign and axis say little."]}, "run_times": {"this_property": ["r²SCAN+rVV10 single point with electric field gradients, 2 runs (8 atoms): 27 s (720 k-points) and 46 s (1,512 k-points) on 16 vCPUs (Intel Xeon).", "r²SCAN+rVV10 single point (8 atoms, 336 k-points): 13 s on 16 vCPUs (Intel Xeon).", "Together these used 23 vCPU-minutes."]}}